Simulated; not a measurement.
{"formula": "K2Tl3GaBr6", "space_group": "C2/m", "property": "electric field gradients and quadrupole couplings", "method": {"name": "r²SCAN+rVV10", "program": "dft", "known_error": "In our tests on 74 crystals, 83 quadrupole couplings of various elements lay typically 10% from the measured ones, and within 25% four times in five, though small ones can be far off."}, "notes": ["The gradients are for atoms at rest. Vzz is the tensor's principal value of largest size. A coupling is the size of eQVzz/h, for the isotope's tabulated quadrupole moment Q (Stone, IAEA, INDC(NDS)-0833, 2021). A site's number counts its element's sites in the structure's order.", "Spin–orbit coupling is left out, which can move the gradients at and beside Tl. In our tests it moved some heavy elements' by next to nothing, and Bi's in Bi₂Se₃ by over half.", "We haven't compared a gradient at Tl1 and Tl2 with measurement, so the known error doesn't cover it.", "The remaining notes are on the crystal's structure and ground state.", "Without spin–orbit coupling, the gap in r²SCAN+rVV10 of a halide of Tl or Pb is typically about 10% too narrow.", "With spin–orbit coupling a gap in r²SCAN+rVV10 is usually too narrow, so it needn't be nearer the real one than the gap without."], "structure": {"cell": {"a": 20.15, "b": 4.589, "c": 9.261, "beta": 104.12}, "sites": [["K", "4i", 0.3352, 0, 0.1676], ["Tl", "2a", 0, 0, 0], ["Tl", "4i", 0.3318, 0, 0.663], ["Ga", "2c", 0, 0, 0.5], ["Br", "4i", 0.16, 0, 0.5861], ["Br", "4i", 0.1686, 0, 0.0808], ["Br", "4i", 0.4996, 0, 0.7377]], "relaxed_in": "r²SCAN+rVV10", "starting_structure": "a calculated one from the Alexandria database"}, "values": {"sites": {"K": {"Vzz_1e21_V_per_m2": 0.22, "asymmetry": 0.47, "isotope": "39K", "quadrupole_coupling_size_MHz": 0.316, "highest_NQR_line_MHz": 0.164}, "Tl1": {"Vzz_1e21_V_per_m2": 1.47, "asymmetry": 0.53}, "Tl2": {"Vzz_1e21_V_per_m2": -1.73, "asymmetry": 0.64}, "Ga": {"Vzz_1e21_V_per_m2": -0.61, "asymmetry": 0.43, "isotope": "69Ga", "quadrupole_coupling_size_MHz": 2.54, "highest_NQR_line_MHz": 1.31}, "Br1": {"Vzz_1e21_V_per_m2": 3.89, "asymmetry": 0.21, "Vzz_axis": "along its bonds to Ga and Tl", "isotope": "79Br", "quadrupole_coupling_size_MHz": 29.0, "highest_NQR_line_MHz": 14.6}, "Br2": {"Vzz_1e21_V_per_m2": 0.57, "asymmetry": 0.71, "Vzz_axis": "at 61° to its shortest bond (to K)", "isotope": "79Br", "quadrupole_coupling_size_MHz": 4.27, "highest_NQR_line_MHz": 2.3}, "Br3": {"Vzz_1e21_V_per_m2": -3.83, "asymmetry": 0.03, "Vzz_axis": "along its bonds to K and Tl", "isotope": "79Br", "quadrupole_coupling_size_MHz": 28.6, "highest_NQR_line_MHz": 14.3}}}, "ground_state": {"method": "r²SCAN+rVV10", "program": "dft", "energy_above_hull_meV_per_atom": 63, "magnetic_order": "none"}, "notes_on_the_results": {"notes": ["By Löwdin's projections, Br1's p orbital along the axis of Vzz holds 1.78 electrons, and the two across it 1.85 each on average; Br2's p orbital along the axis of Vzz holds 1.85 electrons, and the two across it 1.86 each on average; Br3's p orbital along the axis of Vzz holds 1.85 electrons, and the two across it 1.78 each on average. These counts move charge from anions to cations, so they compare only between sites with like neighbours, and to about 0.03 electron. In our tests an imbalance of under 0.2 electron followed the gradient poorly."]}, "run_times": {"this_property": ["r²SCAN+rVV10 single point with electric field gradients (12 atoms, 96 k-points): 13 s on 16 vCPUs (Intel Xeon).", "r²SCAN+rVV10 single point (12 atoms, 96 k-points): 21 s on 16 vCPUs (Intel Xeon).", "Together these used 9.1 vCPU-minutes."]}}